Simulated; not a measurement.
{"step": "H2* + F* → HF* + H*", "face": "Ir(211)", "about": "Part of a network of reactions for the thermal atomic layer deposition of Ir on itself. The slab was cut from the crystal at rev-vdW-DF2's lattice (a = 3.859 Å), and is 8.5 Å thick, with its lowest 50% of atoms held. It has (111) terraces three atoms wide, between (100) steps. In rev-vdW-DF2's tests of this slab with Cl, CO and an adatom, a finer k-mesh than the energies' moved an energy of adsorption by up to 0.008 eV (0.4%), a wider cell (where the site was the same) by 0.009 eV (0.5%), and more held layers by 0.02 eV (1.2%), where the percentages are of those energies' mean size.", "method": "Plane-wave PAW DFT in our DFT code. rev-vdW-DF2 made the structures and vibrations, from starts that learned potentials proposed, and r²SCAN+rVV10, optB88-vdW and RPBE are single points on those structures. optB88-vdW is close kin to rev-vdW-DF2, so their agreement shows little, and RPBE has no dispersion, so it binds large fragments too weakly. A star marks what is adsorbed. Each fragment is alone in its cell on a clean face, where a film that grows is crowded and rough. Energies are electronic, with no zero-point energy unless they say so. The slab is Ir72, with its lowest 36 atoms held, in a cell of 1.09 nm² by 22.5 Å, with a dipole correction. Its k-mesh is 2×2 shifted for structures and 3×3 shifted for energies, which are extrapolated from a Gaussian smearing of 0.2 eV. Each energy had a search for lower electronic states. rev-vdW-DF2's also tested for a magnet, and the other methods have spin only where it found one. Wavenumbers are with the slab held still, so by the reduced mass the stretch of a bond to one of its atoms is too low, by up to about half where that atom is much the lighter. Reactants and products are each at their lowest found, and apart, from runs that aren't among those timed here. For a metal complex that any cycle doses, a whole silane, H2, O2, O3 and N2O, that is only among the forms in which it lands from the gas. Atoms count as bonded within 1.22 times the sum of their covalent radii plus 0.1 Å, and hollows of different stacking aren't told apart.", "search": "The learned potential PET-MAD began 36 scans and 80 guesses with the bonds half made, and refined the lowest. A second search began from a low pose of H2* that DFT had relaxed. DFT tried 1 of the lowest paths, and a lower one may exist. Moves between sites and conformers are taken to be faster than the step. One calculator jumped between all these structures, which is the likely cause of any warning on its trajectory's energy.", "known_errors": ["Against 15 barriers of small molecules on Ru, Rh, Ir and NiAl, derived from measurements (three are those of functionals that match molecular beams, one of them RPBE), the mean absolute error was 0.41 eV (46% of the mean size) in rev-vdW-DF2, 0.50 (55%) in r²SCAN+rVV10, 0.35 (39%) in optB88-vdW and 0.16 (18%) in RPBE. On average rev-vdW-DF2 put the 7 from the gas 0.56 eV (77%) too low, the 5 splittings on the surface 0.29 eV (31%) too low and the 3 recombinations 0.28 eV (22%) too high. In rev-vdW-DF2, 29 differences between them of over 0.2 eV (0.87 on average) were 58% off, and 86% had the right sign. So rev-vdW-DF2 missed our pass mark (0.2 eV and 25%, with differences under 50% off and 85% right in sign). RPBE met it. Trends between faces are barely tested. No measured case had a halogen, a precursor or a large ligand, or was on Mo or a silicide.", "A random 162 steps were searched again on PET-MAD alone, about three times as hard and from another seed. In rev-vdW-DF2 its top was over 0.1 eV lower (about 14% of a typical barrier) in 24, and that much higher in 11. Only 10 of the lower ones were converged saddles that lead to the products, and those were at most 0.5 eV lower.", "As a test of the program alone, VASP made r²SCAN+rVV10 single points on the same structures for 1099 steps of smaller fragments without spin. Its barriers differed from our DFT code's by a mean 0.004 eV (0.6% of their mean size), and by at most 0.03."], "outcome": "On the lowest proposed path DFT couldn't converge this step's saddle, so the barrier is only an estimate, which may be too high or too low. The top is no stationary point: DFT relaxed it with its reacting coordinates held where PET-MAD's path was highest, and with springs on any other bond within the adsorbate that was about to part. ", "reaction_energy_eV": {"rev-vdW-DF2": -0.63, "r²SCAN+rVV10": -0.71, "optB88-vdW": -0.51, "RPBE": -0.58, "range": "0.20 eV, 33% of their mean size (0.20 eV without RPBE)", "signs": "agree"}, "in_rev-vdW-DF2": {"apart": {"H2*": "no bond to the slab", "F*": "F to 2 Ir", "HF*": "no bond to the slab", "H*": "H to 2 Ir"}, "at_the_top": {"bonds_to_the_slab_Å": {"F3–Ir(s)": [2.14, 2.15]}, "own_bonds_Å": {"H1–H2": 0.77}, "bader_charge_e": -0.6, "bader_charges_e": {"H1": 0.05, "H2": -0.04, "F3": -0.6}, "work_function_eV": {"clean": 5.53, "with_it": 5.83}, "d_band_centre_of_the_bonded_atoms_when_clean_eV": -1.9, "largest_move_of_a_slab_atom_Å": 0.06, "wavenumbers_cm-1": "112i 85i 104 181 354 481 602 613 4085", "structure_Å": "H1 0.00 0.00 3.30; H2 0.33 -0.18 3.97; F3 -0.90 0.35 1.63; Ir(s) 0.01 -0.77 0.03; Ir(s) -2.17 1.01 0.03"}}, "doubts": ["Some of these results are doubtful; see the notes after them."], "notes_on_the_results": {"doubts": ["The top had the program's warning on its electronic state: density in vacuum."]}, "run_times": ["a search for a fragment's poses with the learned potential PET-MAD (74 atoms): 238 s on 16 vCPUs (Intel Xeon).", "a search for a step's saddles with the learned potential PET-MAD, 2 runs (75 atoms): 4,585 to 5,072 s each on 16 vCPUs (Intel Xeon).", "rev-vdW-DF2 search for a saddle and its ends in our DFT code, with the learned potential PET-MAD choosing the steps, 2 runs (75 atoms): 3,512 to 4,225 s each on 16 vCPUs (AMD EPYC, Intel Xeon).", "rev-vdW-DF2 relaxation of a slab in our DFT code (72 atoms): 37 s on 16 vCPUs (AMD EPYC).", "rev-vdW-DF2 single point on a slab in our DFT code, with a search for lower electronic states, 3 runs (72 to 75 atoms): 26 to 381 s each on 16 vCPUs (AMD EPYC).", "r²SCAN+rVV10 single point on a slab in our DFT code, with a search for lower electronic states, 2 runs (72 to 75 atoms): 152 to 165 s each on 16 vCPUs (AMD EPYC).", "optB88-vdW single point on a slab in our DFT code, with a search for lower electronic states, 2 runs (72 to 75 atoms): 40 to 45 s each on 16 vCPUs (AMD EPYC).", "RPBE single point on a slab in our DFT code, with a search for lower electronic states, 2 runs (72 to 75 atoms): 39 to 47 s each on 16 vCPUs (AMD EPYC).", "rev-vdW-DF2 force constants of an adsorbate by finite differences in our DFT code (75 atoms): 293 s on 16 vCPUs (AMD EPYC)."]}